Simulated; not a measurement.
{"formula": "Cs2VSe3", "space_group": "Cmcm", "property": "effective masses", "method": {"name": "r²SCAN+rVV10 without spin–orbit coupling or phonons, as the bare bands' conductivity masses, averaged over each edge's carriers at 300 K", "program": "The DFT code and BoltzTraP2 26.3.1", "known_error": "We have no test on magnets or on bands as narrow as its holes', whose masses depend strongly on the functional, and whose real carriers often hop as small polarons."}, "notes": ["A carrier's mass is the harmonic mean over directions.", "The distance to the next band is the least at one k-point, among the states within 0.1 eV of the edge.", "A density-of-states mass is that of one band with both spins which would hold as many carriers.", "The moments are held in their order, which a real crystal may have lost at 300 K. Another order, even of nearly the same energy, can halve or double a heavy mass.", "Values are capped at 50 mₑ. A heavier mass is only rough, and the interpolation's noise can make it far too light.", "Coordinates of k are in the reciprocal axes of the conventional cell.", "The remaining notes are on the crystal's structure and ground state.", "Without a U, the gap in r²SCAN+rVV10 of a compound with moments on an open d shell can be several times too narrow.", "r²SCAN+rVV10 can choose the wrong magnetic order, or give one to a crystal that really has none."], "caution": "Some of these results are doubtful; see the notes after them.", "values": {"electron_mass_mₑ": 2.3, "electron_masses_by_direction_mₑ": {"along c": 1.1, "along b": 4.6, "along a": 6.1}, "electron_density_of_states_mass_mₑ": 1.7, "effective_density_of_conduction_states_at_300_K_per_cm3": 5.5e+19, "conduction_bottom_at": "zone-boundary point k = (1, 0, 0)", "distance_to_the_next_conduction_band_of_its_spin_eV": 0.05, "distance_to_the_conduction_bottom_of_the_other_spin_eV": 0.58, "hole_mass_mₑ": 14, "hole_masses_by_direction_mₑ": {"along c": 5.0, "along b": "over 50", "along a": "over 50"}, "hole_density_of_states_mass_mₑ": 14, "effective_density_of_valence_states_at_300_K_per_cm3": 1.3e+21, "valence_top_at": "near k = (0.17, 0.04, 0.42)", "distance_to_the_next_valence_band_of_its_spin_eV": 0.0, "distance_to_the_valence_top_of_the_other_spin_eV": 0.11}, "structure": {"cell": {"a": 12.595, "b": 9.411, "c": 6.786}, "sites": [["Cs", "8g", 0.1556, 0.1666, 0.25], ["V", "4c", 0, 0.5851, 0.25], ["Se", "4c", 0, 0.8295, 0.25], ["Se", "8e", 0.3717, 0, 0]], "relaxed_in": "r²SCAN+rVV10", "starting_structure": "a calculated one from the Open Quantum Materials Database"}, "ground_state": {"method": "r²SCAN+rVV10", "program": "dft", "energy_above_hull_meV_per_atom": 22, "magnetic_order": "ferromagnetic", "kind_of_order_is_decided_in_this_method": false}, "notes_on_the_results": {"notes": ["Holes, whose edge lies at a point near k = (0.17, 0.04, 0.42): 4.97 mₑ along c, 120 along b and 190 along a, with a harmonic mean of 14.0. Their density-of-states mass, that of one band with both spins which would hold as many carriers as all their valleys do, is 13.7 mₑ. At the edge's own wavevector, the next band of its spin lies 0.02 eV lower. Among the states within 0.1 eV of the edge, that vertical distance falls to zero. The other spin's edge lies about 0.11 eV lower.", "HSE06 puts the valence top at Γ, so the holes' masses may differ from these.", "The remaining notes are on the crystal's structure and ground state.", "Another structure of this formula, one built by analogy with a form of CsRbVSe₃, in space group C2/m, lies 7 meV per atom below the crystal.", "The magnetic order is undecided, since the lowest states are too close to rank with confidence.", "The gap depends on the order: in r²SCAN+rVV10 and on the same k-points, another state, with opposed spins and no net moment, has a gap that is 0.05 eV wider."]}, "run_times": {"this_property": ["r²SCAN+rVV10 single point with band energies, 7 runs (12 atoms, 96 k-points, spin-polarised): from 17 s (bands at 1 k-point) to 2.0 min (bands at 320 k-points) on 16 vCPUs (Intel Xeon), summing to 7.2 min.", "BoltzTraP2, band interpolation and Boltzmann transport (12 atoms, 10 bands, 486 irreducible k-points): 17 s on 4 vCPUs (AMD EPYC).", "Together these used 1.9 vCPU-hours."]}}